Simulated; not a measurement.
{"formula": "Cu2SiTe3", "space_group": "Cc", "property": "point defect", "of": {"defect": "F on Te's site", "site": ["Te", "4a", 0.3799, 0.084, 0.1345]}, "method": {"name": "HSE06 supercell at one k-point, with the atoms held where r²SCAN+rVV10 left them after a search in PBEsol, and corrected for its size", "program": "VASP 6.6.1, with our DFT code for the band gap and the permittivities, and pydefect 0.10.1 for the correction"}, "notes": ["Only the nearest neighbours are listed, so longer bonds may be left out.", "The remaining notes are on the crystal's structure and ground state.", "The ground state's two gaps alone don't show whether spin–orbit coupling has inverted the bands.", "r²SCAN+rVV10 puts Cu's and Ag's filled d levels too high, so such a compound's gap is typically 0.6 to 1.1 eV too narrow, and can close.", "With spin–orbit coupling a gap in r²SCAN+rVV10 is usually too narrow, unless the bands are inverted, so it needn't be nearer the real one than the gap without."], "caution": "Some of these results are doubtful; see the notes after them.", "structure": {"cell": {"a": 7.191, "b": 12.532, "c": 7.208, "beta": 108.97}, "sites": [["Cu", "4a", 0, 0.0851, 0], ["Cu", "4a", 0.0127, 0.2534, 0.5045], ["Si", "4a", 0.0219, 0.415, 0.0201], ["Te", "4a", 0.3799, 0.084, 0.1345], ["Te", "4a", 0.3858, 0.2481, 0.6329], ["Te", "4a", 0.391, 0.4151, 0.1265]], "relaxed_in": "r²SCAN+rVV10", "starting_structure": "a calculated one from the Materials Project"}, "values": {"host_band_gap_eV": 0.87}, "ground_state": {"method": "r²SCAN+rVV10", "program": "our DFT code", "energy_above_hull_meV_per_atom": 21, "magnetic_order": "none"}, "notes_on_the_results": {"notes": ["Charges from +1 to −1 were calculated, in a supercell of 48 atoms whose images lie 11.0 Å apart. There, at one mean-value k-point, away from Γ, VASP relaxed twelve defect structures with PBEsol, and then, with r²SCAN+rVV10, the best at each charge that the defect held. A relaxation stops, often at its first step in the second functional, once it is predicted to gain under 4 meV more in the first or 8 meV in the second, and that gain is counted. One that runs out of steps may have up to 50 meV left. The size correction (after Kumagai and Oba) uses a static permittivity of 11.8 to 14.0 by axis, from our DFT code's perturbation theory with r²SCAN. That functional gives this crystal a direct gap of only 0.52 eV, so the permittivity is a rough one, from a coarse k-mesh that avoids the points of high symmetry. Of three sites it is on the one that is lowest at a charge of +1, by 0.44 and 0.95 eV in PBEsol. Its other charges were started only there, and on another site its levels may differ.", "VASP then ran HSE06 on two of the defect's structures and on the perfect cell, with the atoms held. Those are the states that were stable in r²SCAN or might become so, and the hybrid hasn't tested any other charge. The valence-band top is the perfect cell's highest level, moved by r²SCAN's step from its k-point to the true top, and the gap of 0.9 eV is HSE06's by our DFT code. These values leave out spin–orbit coupling, which narrows the ground state's gap by 0.15 eV.", "As the Fermi level rises through the gap, the defect's charge seems to go from 0 to −1. (0/−1) isn't settled, and came out shallow: no deeper state of its hole was found, and a hydrogen-like model with a calculated band mass of 0.33 free-electron masses binds it by roughly 0.027 eV. No positive state was found to be stable in the gap.", "Counting from the valence-band top, the study from r²SCAN+rVV10's energies, in the same gap, has (0/−1) shallow, about 0.027 eV from the valence-band top by a hydrogen-like model. Not all of that study's levels are settled.", "At a charge of −1, it has 1 Si at 1.63 Å, where Te had 2 Cu at 2.55 to 2.59 Å and 2 Si at 2.60 to 2.63 Å (of which 2 Cu are now 3.57 to 3.72 Å away and 1 Si is now 2.89 Å away), and lies 1.2 Å off the site.", "In HSE06 some of the charge is in a band at a charge of 0, so that state is left out.", "These further numbers aren't settled. A state at a charge of 0 isn't counted, since some of the charge is in a band. If it is counted, then by HSE06's own states, at 0 and −1, (0/−1) lies 0.11 eV above the valence-band top. The energy of so spread a hole depends on the cell. At its one k-point, the perfect crystal's highest filled level lies 0.07 eV below the valence-band top, and the hole gains up to 0.11 eV by exchange with itself.", "The study in r²SCAN has this doubt. By a count of its electrons it could be a donor, but no run at a positive charge gave a state that is counted. r²SCAN's valence band lies above HSE06's, and may cover a donor level. So any level near that band may be wrong, and a positive charge may be stable.", "The remaining notes are on the crystal's structure and ground state.", "Only estimates put some other structures of this formula higher, so one may still be lower. They rest on stored DFT results in our DFT code's r²SCAN, shifted by a fit to the scale of our DFT code's r²SCAN+rVV10. Only the shift depends on structures that a learned potential relaxed."], "on_the_method": {"known_error": "Twenty donors' levels were 0.13 eV from measured ones on average, but the eight deeper than 0.1 eV were 0.3 off and the worst 1.2."}}, "run_times": {"this_property": ["Our DFT code, r²SCAN single point (12 atoms, 36 k-points): 15 s on 4 vCPUs (Intel Xeon 6975P-C).", "Our DFT code, r²SCAN single point (12 atoms, 135 k-points): 18 s on 16 vCPUs (AMD EPYC).", "Our DFT code, r²SCAN single point with band energies (12 atoms, 80 k-points, bands at 146 k-points): 3 s on one H100 GPU.", "Our DFT code, r²SCAN single point with band energies (12 atoms, 80 k-points, bands at 37 k-points): 42 s on 4 vCPUs (Intel Xeon Platinum 8488C).", "Our DFT code, r²SCAN single point with band energies (12 atoms, 80 k-points, bands at 15 k-points): 9 s on 16 vCPUs (AMD EPYC).", "Our DFT code, HSE06 single point with band energies (12 atoms, 60 k-points, bands at 4 k-points): 4.3 min on 16 vCPUs (AMD EPYC).", "Our DFT code, HSE06 single point (12 atoms, 60 k-points): 3.3 min on 16 vCPUs (AMD EPYC).", "Our DFT code, r²SCAN single point with band energies (12 atoms, 4×4×4 k-mesh, bands at 4 k-points): 17 s on 4 vCPUs (Intel Xeon 6975P-C).", "Our DFT code, r²SCAN DFPT permittivity and Born charges with their ground state (12 atoms, 3×3×3 k-mesh): 14 min on 4 vCPUs (Intel Xeon 6975P-C).", "Our DFT code, r²SCAN DFPT Γ-point phonons with their ground state (12 atoms, 3×3×3 k-mesh): 40 min on 16 vCPUs (Intel Xeon).", "pydefect, finite-size charge corrections, 12 runs: 2 to 4 s each on 4 vCPUs (AMD EPYC), summing to 26 s.", "Its runs, timed or not, include those on the perfect crystal, and the semilocal search for the defect's structures."]}}